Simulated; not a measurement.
{"formula": "Na6CdCl8", "space_group": "Fm-3m", "property": "point defect", "of": {"defect": "Cl vacancy", "site": ["Cl", "24e", 0.2361, 0, 0]}, "method": {"name": "DD-RSH-CAM supercell at one k-point, with the atoms held where r²SCAN left them after a search in PBEsol, and corrected for its size", "program": "VASP 6.6.1, with our DFT code for the band gap and the permittivities, and pydefect 0.10.1 for the correction", "known_error": "Seven anion vacancies' levels were 0.2 eV from measured ones on average."}, "notes": ["Only the nearest neighbours are listed, so longer bonds may be left out.", "The remaining notes are on the crystal's structure and ground state.", "The gap of a halide in r²SCAN is typically 25 to 35% too narrow, by our tests."], "caution": "Some of these results are doubtful; see the notes after them.", "structure": {"cell": {"a": 11.217}, "sites": [["Na", "24d", 0, 0.25, 0.25], ["Cd", "4a", 0, 0, 0], ["Cl", "8c", 0.25, 0.25, 0.25], ["Cl", "24e", 0.2361, 0, 0]], "relaxed_in": "r²SCAN", "starting_structure": "a calculated one from the Materials Project"}, "values": {"host_band_gap_eV": 8.1, "stable_charges": [1, 0, -1], "transition_levels": [{"charges": "+1/0", "above_valence_band_eV": 5.85, "below_conduction_band_eV": 2.25}, {"charges": "0/-1", "above_valence_band_eV": 5.87, "below_conduction_band_eV": 2.23}]}, "ground_state": {"method": "r²SCAN", "program": "our DFT code", "energy_above_hull_meV_per_atom": 0, "magnetic_order": "none"}, "notes_on_the_results": {"notes": ["Charges from +1 to −1 were calculated, in a supercell of 60 atoms whose images lie 11.2 Å apart. There, at one mean-value k-point, away from Γ, VASP relaxed nine defect structures with PBEsol, and then, with r²SCAN, the best at each charge that the defect held. A relaxation stops, often at its first step in the second functional, once it is predicted to gain under 4 meV more in the first or 8 meV in the second, and that gain is counted. One that runs out of steps may have up to 50 meV left. The size correction (after Kumagai and Oba) uses a static permittivity of 5.4. Of two sites it is on the one that is lowest at a charge of +1, by 0.27 eV in PBEsol. Its other charges were started only there, and on another site its levels may differ.", "VASP then ran DD-RSH-CAM on three of the defect's structures and on the perfect cell, with the atoms held. Those are the states that were stable in r²SCAN or might become so, and the hybrid hasn't tested any other charge. The valence-band top is the perfect cell's highest level, moved by r²SCAN's step from its k-point to the true top, and the gap of 8.1 eV is DD-RSH-CAM's by our DFT code. DD-RSH-CAM's share of exact exchange falls from 100% at short range to 40% at long range, which is the inverse of the crystal's electronic permittivity, and is half way between at 0.4 Å.", "As the Fermi level rises through the gap, the defect's charge goes from +1 to 0, then −1. (+1/0) lies 5.85 eV above the valence-band top and 2.25 eV below the conduction-band bottom. (0/−1) lies 5.87 eV above the valence-band top and 2.23 eV below the conduction-band bottom.", "Counting from the valence-band top, the study from r²SCAN's energies, in HSE06's gap of 5.6 eV, has (+1/−1) at 4.06 eV. That puts (+1/−1) 1.53 eV below HSE06's conduction-band bottom.", "At a charge of +1, its nearest Cd (at first 2.65 Å away) moves about 0.4 Å outwards, and its 4 nearest Na (at first 2.81 Å away) move about 0.15 Å outwards. At a charge of 0, with one unpaired electron and 58% of the atoms' spin on one Cd, its nearest Cd (at first 2.65 Å away) moves about 0.35 Å inwards, and its 4 nearest Na (at first 2.81 Å away) move about 0.1 Å outwards. At a charge of −1, one Cd atom nearby moves 1.3 Å towards the site, and then has 4 Cl at 3.14 Å and 4 Na at 3.22 Å.", "The charge 0 is stable by only 0.01 eV, which is within this method's error, so it may not be stable at all."]}, "run_times": {"this_property": ["Our DFT code, r²SCAN DFPT permittivity and Born charges with their ground state (15 atoms, 3×3×3 k-mesh, further k-points of its own for the field's response): 25 s on 4 vCPUs (AMD EPYC).", "Our DFT code, RPA@r²SCAN dielectric matrix at one q-point with its ground state (15 atoms, 1 k-point, 1,472 empty bands, 150 eV screening cutoff): 18 s on 16 vCPUs (AMD EPYC).", "Our DFT code, DD-RSH-CAM single point (15 atoms, 16 k-points): 18 s on 16 vCPUs (Intel Xeon).", "Our DFT code, r²SCAN single point (15 atoms, 3×3×3 k-mesh): 8 s on 4 vCPUs (AMD EPYC).", "Our DFT code, HSE06 single point (15 atoms, 16 k-points): 18 s on 16 vCPUs (AMD EPYC).", "Our DFT code, r²SCAN single point with band energies (15 atoms, 4×4×4 k-mesh, bands at 4 k-points): 8 s on 4 vCPUs (AMD EPYC).", "Our DFT code, r²SCAN DFPT Γ-point phonons, permittivity and Born charges with their ground state (15 atoms, 3×3×3 k-mesh, further k-points of its own for the field's response): 25 s on 16 vCPUs (AMD EPYC).", "pydefect, finite-size charge corrections, 10 runs: 2 to 3 s each on 4 vCPUs, summing to 26 s.", "Its runs, timed or not, include those on the perfect crystal, and the semilocal search for the defect's structures."]}}